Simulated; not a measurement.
{"step": "CH3CC(O)CCHCHC* + O* → CH2CC(O)CCHCHC* + OH*", "face": "Ir(111)", "about": "Part of a network of reactions for the thermal atomic layer deposition of Ir on itself. The slab was cut from the crystal at rev-vdW-DF2's lattice (a = 3.859 Å), and is 11.1 Å thick, with its lowest 67% of atoms held. In rev-vdW-DF2's tests of this slab with Cl, CO and an adatom, a finer k-mesh than the energies' moved an energy of adsorption by up to 0.02 eV (1.0%), a wider cell (where the site was the same) by 0.05 eV (2.3%), and more held layers by 0.06 eV (2.9%), where the percentages are of those energies' mean size.", "method": "Plane-wave PAW DFT in our DFT code. rev-vdW-DF2 made the structures and vibrations, from starts that learned potentials proposed, and r²SCAN+rVV10, optB88-vdW and RPBE are single points on those structures. optB88-vdW is close kin to rev-vdW-DF2, so their agreement shows little, and RPBE has no dispersion, so it binds large fragments too weakly. A star marks what is adsorbed. Each fragment is alone in its cell on a clean face, where a film that grows is crowded and rough. Energies are electronic, with no zero-point energy unless they say so. The slab is Ir96, with its lowest 64 atoms held, in a cell of 1.03 nm² by 27.5 Å, with a dipole correction. Its k-mesh is 2×2 shifted for structures and 3×3 shifted for energies, which are extrapolated from a Gaussian smearing of 0.2 eV. Each energy had a search for lower electronic states. rev-vdW-DF2's also tested for a magnet, and the other methods have spin only where it found one. Wavenumbers are with the slab held still, so by the reduced mass the stretch of a bond to one of its atoms is too low, by up to about half where that atom is much the lighter. Reactants and products are each at their lowest found, and apart, from runs that aren't among those timed here. Atoms count as bonded within 1.22 times the sum of their covalent radii plus 0.1 Å, and hollows of different stacking aren't told apart.", "search": "The learned potential PET-MAD began 18 scans and 40 guesses with the bonds half made, and refined the lowest, which it also tried at 24 other places. Another learned potential climbed from 32 copies of the lowest tops. DFT tried 3 of the lowest paths, and a lower one may exist. Moves between sites and conformers are taken to be faster than the step. One calculator jumped between all these structures, which is the likely cause of any warning on its trajectory's energy.", "known_errors": ["Against 15 barriers of small molecules on Ru, Rh, Ir and NiAl, derived from measurements (three are those of functionals that match molecular beams, one of them RPBE), the mean absolute error was 0.41 eV (46% of the mean size) in rev-vdW-DF2, 0.50 (55%) in r²SCAN+rVV10, 0.35 (39%) in optB88-vdW and 0.16 (18%) in RPBE. On average rev-vdW-DF2 put the 7 from the gas 0.56 eV (77%) too low, the 5 splittings on the surface 0.29 eV (31%) too low and the 3 recombinations 0.28 eV (22%) too high. In rev-vdW-DF2, 29 differences between them of over 0.2 eV (0.87 on average) were 58% off, and 86% had the right sign. So rev-vdW-DF2 missed our pass mark (0.2 eV and 25%, with differences under 50% off and 85% right in sign). RPBE met it. Trends between faces are barely tested. No measured case had a halogen, a precursor or a large ligand, or was on Mo or a silicide.", "A random 162 steps were searched again on PET-MAD alone, about three times as hard and from another seed. In rev-vdW-DF2 its top was over 0.1 eV lower (about 14% of a typical barrier) in 24, and that much higher in 11. Only 10 of the lower ones were converged saddles that lead to the products, and those were at most 0.5 eV lower.", "As a test of the program alone, VASP made r²SCAN+rVV10 single points on the same structures for 1099 steps of smaller fragments without spin. Its barriers differed from our DFT code's by a mean 0.004 eV (0.6% of their mean size), and by at most 0.03."], "outcome": "The top is a saddle that was converged on DFT's forces, with a negative curvature along its mode. DFT relaxations from its two sides gave the structures before and after it. Those could stop at 0.05 eV/Å, so either may be a shelf and no true minimum.", "top_above_the_reactants_eV": {"rev-vdW-DF2": 1.22, "r²SCAN+rVV10": 1.36, "optB88-vdW": 1.2, "RPBE": 1.23, "range": "0.16 eV, 13% of their mean size (0.16 eV without RPBE)"}, "reaction_energy_eV": {"rev-vdW-DF2": 0.02, "r²SCAN+rVV10": 0.08, "optB88-vdW": -0.05, "RPBE": -0.09, "range": "0.17 eV, of values near zero (0.13 eV without RPBE)", "signs": "differ"}, "rates": {"about": "By transition-state theory, at kT/h over the highest in free energy of the top and the two sides, with no tunnelling, diffusion or count of equivalent paths. Where two fragments meet, a constant is per site, and is to be multiplied by both coverages. The adsorbate's atoms vibrate harmonically on a rigid slab, with imaginary modes and those under 50 cm⁻¹ raised to that, which understates the entropy of what is loosely bound.", "°C": [200, 300, 400], "forward": {"rev-vdW-DF2_zero_point_change_to_the_top_eV": -0.14, "rev-vdW-DF2_prefactor_over_the_top_at_300_°C_per_s": "8.4e+12", "log10_rate_constant_per_s": {"rev-vdW-DF2": [1.3, 3.4, 4.9], "r²SCAN+rVV10": [-0.2, 2.2, 3.8], "optB88-vdW": [1.6, 3.6, 5.0], "RPBE": [1.2, 3.3, 4.8], "range": [1.8, 1.4, 1.2], "range_without_RPBE": [1.8, 1.4, 1.2]}}, "backward": {"rev-vdW-DF2_zero_point_change_to_the_top_eV": -0.14, "rev-vdW-DF2_prefactor_over_the_top_at_300_°C_per_s": "4.1e+12", "log10_rate_constant_per_s": {"rev-vdW-DF2": [1.3, 3.3, 4.7], "r²SCAN+rVV10": [0.5, 2.6, 4.1], "optB88-vdW": [0.8, 2.9, 4.4], "RPBE": [0.1, 2.3, 3.8], "range": [1.2, 1.0, 0.9], "range_without_RPBE": [0.8, 0.7, 0.6]}}}, "in_rev-vdW-DF2": {"apart": {"CH3CC(O)CCHCHC*": "C to 3 Ir; C to 1 Ir (×2); C to 2 Ir (×2)", "O*": "O to 3 Ir", "CH2CC(O)CCHCHC*": "C to 3 Ir; C to 1 Ir (×3); C to 2 Ir", "OH*": "O to 2 Ir"}, "along_the_path": {"before": {"eV_against_the_top_on_the_structures_mesh": -0.88, "parting_C10–H13_Å": 1.1, "forming_H13–O14_Å": 2.45, "bonded": "C to 3 Ir; C to 1 Ir (×2); C to 2 Ir; O to 3 Ir"}, "top": {"eV_against_the_top_on_the_structures_mesh": 0.0, "parting_C10–H13_Å": 1.36, "forming_H13–O14_Å": 1.43, "bonded": "C to 3 Ir; C to 1 Ir (×3); C to 2 Ir; H to 1 Ir; O to 2 Ir"}, "after": {"eV_against_the_top_on_the_structures_mesh": -0.96, "parting_C10–H13_Å": 2.15, "forming_H13–O14_Å": 0.98, "bonded": "C to 3 Ir; C to 1 Ir (×3); C to 2 Ir; O to 2 Ir"}}, "at_the_top": {"bonds_to_the_slab_Å": {"C1–Ir(s)": [1.99, 2.04, 2.07], "C2–Ir(s)": [2.32], "C6–Ir(s)": [2.0], "C9–Ir(s)": [2.09, 2.11], "C10–Ir(s)": [2.34], "H13–Ir(s)": [1.95], "O14–Ir(s)": [2.04, 2.06]}, "own_bonds_Å": {"C1–C2": 1.43, "C2–C4": 1.46, "C4–C6": 1.37, "C6–C7": 1.5, "C7–O8": 1.22, "C7–C9": 1.51, "C9–C10": 1.5, "C10–H13": 1.36}, "bader_charge_e": -1.32, "bader_charges_e": {"C1": -0.38, "C2": -0.04, "C4": 0.01, "C6": -0.16, "C7": 0.97, "O8": -1.06, "C9": -0.23, "C10": -0.22, "O14": -0.82}, "work_function_eV": {"clean": 5.75, "with_it": 5.64}, "d_band_centre_of_the_bonded_atoms_when_clean_eV": -2.13, "largest_move_of_a_slab_atom_Å": 0.12, "wavenumbers_cm-1": "1342i 62 152 178 215 268 286 306 323 337 347 389 395 433 463 505 522 588 620 650 688 753 810 860 879 942 970 1011 1028 1110 1175 1177 1236 1313 1351 1413 1458 1621 2876 3009 3026 3038", "structure_Å": "C1 0.00 0.00 1.28; C2 0.99 -0.39 2.24; H3 0.76 -1.30 2.82; C4 2.04 0.46 2.77; H5 2.31 0.31 3.83; C6 2.79 1.34 2.03; C7 3.91 2.13 2.64; O8 4.04 2.29 3.85; C9 4.91 2.72 1.67; C10 6.12 3.43 2.23; H11 6.88 2.76 2.66; H12 5.78 4.12 3.03; H13 6.61 4.61 1.79; O14 6.77 6.02 1.61; Ir(s) -1.43 -0.88 0.12; Ir(s) 1.38 -0.89 0.01; Ir(s) -0.06 1.56 0.05; Ir(s) 2.68 1.48 0.04; Ir(s) 5.41 1.46 0.07; Ir(s) 4.04 3.82 0.10; Ir(s) 6.82 3.78 0.03; Ir(s) 5.44 6.20 0.07; Ir(s) 8.16 6.21 0.11"}}, "run_times": ["a search for a fragment's poses with the learned potential PET-MAD (109 atoms): 1,093 s on 16 vCPUs (AMD EPYC).", "a search for a step's saddles with the learned potential PET-MAD (110 atoms): 2,363 s on 16 vCPUs (AMD EPYC).", "rev-vdW-DF2 search for a saddle and its ends in our DFT code, with the learned potential PET-MAD choosing the steps, 2 runs (110 atoms): 1,000 to 1,117 s each on 16 vCPUs (AMD EPYC).", "rev-vdW-DF2 relaxation of a slab in our DFT code (96 atoms): 58 s on 16 vCPUs (AMD EPYC).", "rev-vdW-DF2 single point on a slab in our DFT code, with a search for lower electronic states, 3 runs (96 to 110 atoms): 30 to 776 s each on 16 vCPUs (AMD EPYC).", "r²SCAN+rVV10 single point on a slab in our DFT code, with a search for lower electronic states, 2 runs (96 to 110 atoms): 206 to 365 s each on 16 vCPUs (AMD EPYC).", "optB88-vdW single point on a slab in our DFT code, with a search for lower electronic states, 2 runs (96 to 110 atoms): 52 to 118 s each on 16 vCPUs (AMD EPYC).", "RPBE single point on a slab in our DFT code, with a search for lower electronic states, 2 runs (96 to 110 atoms): 39 to 110 s each on 16 vCPUs (AMD EPYC).", "searches for saddles and their ends with a learned potential, and not DFT (110 atoms): 8 s on one shared H100.", "rev-vdW-DF2 force constants of an adsorbate by finite differences in our DFT code, 3 runs (110 atoms): 799 to 1,320 s each on 16 vCPUs (AMD EPYC)."]}